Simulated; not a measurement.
{"formula": "SrTiV2O8", "space_group": "C2/m", "property": "band gap under pressure", "method": {"name": "r²SCAN, from cells of slightly less and more volume with the shape and atoms relaxed, at 0 K", "program": "dft", "known_error": "In our tests of r²SCAN on nine mostly stiff crystals without moments, the gap's dE/d ln V was on average 1.0 eV from the measured one and its dE/dP 7 meV per GPa, though a soft crystal's error per GPa can be many times that."}, "notes": ["The remaining notes are on the crystal's structure and ground state.", "In our tests on thirteen oxides of pentavalent V, the gap in r²SCAN was from 13% narrower than the measured one to 30% wider, and more often wider."], "caution": "The crystal's structure or ground state is in some doubt; see the notes after the results.", "structure": {"cell": {"a": 8.569, "b": 5.608, "c": 7.175, "beta": 91.98}, "sites": [["Sr", "2a", 0, 0, 0], ["Ti", "2c", 0, 0, 0.5], ["V", "4i", 0.367, 0, 0.7182], ["O", "4i", 0.2213, 0, 0.5523], ["O", "4i", 0.2962, 0, 0.9287], ["O", "8j", 0.022, 0.2403, 0.3037]], "relaxed_in": "r²SCAN", "starting_structure": "a calculated one, made by putting other elements into a structure from the Materials Project or the Crystallography Open Database and relaxing it with the learned potential PET-OMat"}, "values": {"gap_slope_with_pressure_meV_per_GPa": 30.6, "gap_slope_with_log_volume_eV": -1.61, "least_direct_gap_slope_with_log_volume_eV": -1.89, "hydrostatic_bulk_modulus_GPa": 52.5}, "ground_state": {"method": "r²SCAN", "program": "dft", "energy_above_hull_meV_per_atom": 5, "band_gap_eV": 2.72, "magnetic_order": "none"}, "notes_on_the_results": {"notes": ["With 2% less and more volume (steps of 0.02 in ln V), and the shape and atoms relaxed, the pressure changes by +1.05 and −1.05 GPa, which is a bulk modulus of 52.5 GPa. Each 1% of volume changes a by 0.67%, b by 0.06% and c by 0.25%, and the angles too.", "The r²SCAN gap changes by +32 meV when squeezed and by −32 meV when stretched, so dE/d ln V is −1.61 eV and dE/dP is 30.6 meV per GPa.", "The least direct gap changes by +38 meV when squeezed and by −38 meV when stretched, so its dE/d ln V is −1.89 eV and its dE/dP is 36.1 meV per GPa.", "The remaining notes are on the crystal's structure and ground state.", "The crystal lies 5 meV per atom above another structure of this formula, one built by analogy with a form of SrTiP₂O₈, in space group C2/c."]}, "run_times": {"this_property": ["r²SCAN relaxation in a fixed cell, 7 runs (12 atoms, 240 k-points): from 8 s (1 step) to 31 s (6 steps) on 16 vCPUs (AMD EPYC), summing to 2.2 min.", "r²SCAN single point with band energies, 3 runs (12 atoms, bands at 54 k-points): from 12 s (64 k-points) to 24 s (48 k-points) on 4 vCPUs (AMD EPYC), summing to 49 s.", "Together these used 39 vCPU-minutes."]}}